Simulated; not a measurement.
{"formula": "HgCdSe2", "space_group": "Cm", "property": "infrared spectrum", "method": {"name": "r²SCAN+rVV10, from the harmonic vibrations at Γ and the Born charges, with the response to a field in r²SCAN", "program": "dft", "known_error": "In our tests of r²SCAN on 200 measured infrared and Raman lines of 41 crystals, half of the frequencies were within 1.6% and nine in ten within 7%, soft ones worst, but no intensity was compared with a measurement."}, "notes": ["By symmetry, the optical modes are 14A′ + 7A″, seen in both Raman and infrared spectra.", "Only a few kinds of bond are examined in naming a mode's motion, so it may also stretch others.", "The lines are at their harmonic, transverse frequencies. Stability away from Γ wasn't calculated. Intensities are areas, averaged over directions and for a mole of the formula as it's written. A relative one has the largest as 100. Brackets give the direction of the field that is absorbed. Only the main shares of the kinetic energy are given.", "The remaining notes are on the crystal's structure and ground state.", "With spin–orbit coupling a gap in r²SCAN+rVV10 is usually too narrow, so it needn't be nearer the real one than the gap without."], "caution": "Some of these results are doubtful; see the notes after them.", "values": {"infrared_active_lines": 21, "strongest_line_cm-1": null}, "structure": {"cell": {"a": 14.368, "b": 4.334, "c": 7.486, "beta": 100.07}, "sites": [["Hg", "2a", 0, 0, 0], ["Hg", "2a", 0.2498, 0, 0.747], ["Cd", "2a", 0.5001, 0, 0.4979], ["Cd", "2a", 0.7504, 0, 0.2469], ["Se", "2a", 0.1885, 0, 0.0624], ["Se", "2a", 0.4379, 0, 0.8098], ["Se", "2a", 0.6865, 0, 0.5573], ["Se", "2a", 0.9371, 0, 0.3139]], "relaxed_in": "r²SCAN+rVV10", "starting_structure": "a calculated one from the Alexandria database"}, "ground_state": {"method": "r²SCAN+rVV10", "program": "dft", "energy_above_hull_meV_per_atom": 17, "magnetic_order": "none"}, "notes_on_the_results": {"notes": ["In r²SCAN+rVV10 the least direct gap is only 0.14 eV, under our limit of 0.3 eV, below which the response to a field may not be converged. So the spectrum's numbers are only as calculated, and none but the number of lines counts as a value.", "The second strongest line, at 138 cm⁻¹, is 97% as strong as the strongest, so a small error could make them change places.", "The Born charges, as means over directions and each element's atoms, are 2.91 for Hg, 2.36 for Cd and −2.63 for Se.", "The lowest frequency is too near zero to tell whether the crystal would distort, since for such a vibration a real one under 20 cm⁻¹ can't be told from an imaginary one.", "The highest longitudinal wave lies at 195 cm⁻¹.", "Spin–orbit coupling closes the gap in r²SCAN+rVV10, so these values, which leave it out, may be far off.", "The remaining notes are on the crystal's structure and ground state.", "In r²SCAN+rVV10, a gap as narrow as this crystal's is often half the real one, or less."]}, "run_times": {"this_property": ["r²SCAN+rVV10 finite-difference Γ-point phonons with their ground state (8 atoms, 200 k-points): 4.3 min on 16 vCPUs (AMD EPYC).", "r²SCAN DFPT permittivity and Born charges with their ground state (8 atoms, 200 k-points, 864-point k-mesh for the density and further k-points of its own for the field's response): 2.0 min on 16 vCPUs (AMD EPYC).", "Together these used 1.7 vCPU-hours."]}}